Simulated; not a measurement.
{"formula": "RbCoF4", "space_group": "P-1", "property": "electric field gradients and quadrupole couplings", "method": {"name": "r²SCAN+U (U = 2.3 eV on Co)", "program": "dft", "known_error": "In our tests on 74 crystals, none a known magnet or with a U, 83 quadrupole couplings lay typically 10% from the measured ones, but small ones can be far off, and in four salts with nearly degenerate d orbitals Fe's Mössbauer splittings were mostly 1.6 to 3 times too large."}, "notes": ["The gradients are for atoms at rest. Vzz is the tensor's principal value of largest size. A coupling is the size of eQVzz/h, for the isotope's tabulated quadrupole moment Q (Stone, IAEA, INDC(NDS)-0833, 2021). A site's number counts its element's sites in the structure's order.", "The gradients are those of the magnetic state, whose order, uneven filling of the orbitals or slight distortion can give a site a gradient or an asymmetry that the structure's symmetry forbids. Where it makes a site's atoms differ, the largest is given. An NQR line leaves out the hyperfine field of that order, which would split it.", "The remaining notes are on the crystal's structure and ground state.", "In our tests on five chlorides and bromides, the gap in r²SCAN with a U was up to 1.5 eV too narrow. We have tested no fluoride, whose gap may be several eV too narrow.", "r²SCAN+U can choose the wrong magnetic order, or give one to a crystal that really has none."], "caution": "Some of these results are doubtful; see the notes after them.", "values": {"sites": {"Rb": {"Vzz_1e21_V_per_m2": -2.56, "asymmetry": 0.83, "isotope": "87Rb", "quadrupole_coupling_size_MHz": 8.27, "highest_NQR_line_MHz": 4.59}, "Co": {"Vzz_1e21_V_per_m2": 19.3, "asymmetry": 0.27, "Vzz_axis": "towards a neighbouring F", "isotope": "59Co", "quadrupole_coupling_size_MHz": 196, "highest_NQR_line_MHz": 41.8}, "F1": {"Vzz_1e21_V_per_m2": -8.18, "asymmetry": 0.69}, "F2": {"Vzz_1e21_V_per_m2": 8.73, "asymmetry": 0.41}, "F3": {"Vzz_1e21_V_per_m2": -5.94, "asymmetry": 0.72}, "F4": {"Vzz_1e21_V_per_m2": 8.33, "asymmetry": 0.24}}}, "structure": {"cell": {"a": 4.96, "b": 6.375, "c": 7.119, "alpha": 67.41, "beta": 68.62, "gamma": 87.91}, "sites": [["Rb", "2i", 0.2237, 0.325, 0.3464], ["Co", "2i", 0.317, 0.1082, 0.8674], ["F", "2i", 0.0084, 0.0441, 0.153], ["F", "2i", 0.2249, 0.4011, 0.7366], ["F", "2i", 0.4277, 0.7947, 0.0219], ["F", "2i", 0.4114, 0.8824, 0.3865]], "relaxed_in": "r²SCAN+U (U = 2.3 eV on Co)", "starting_structure": "a calculated one from the Alexandria database"}, "ground_state": {"method": "r²SCAN+U", "program": "dft", "energy_above_hull_meV_per_atom": 42, "magnetic_order": "antiferromagnetic"}, "notes_on_the_results": {"notes": ["By Löwdin's projections, Co's d orbitals hold 6.73 electrons, and dxy + dx²−y² − (dxz + dyz)/2 − dz² is +0.75, with z along the axis of Vzz. These counts move charge from anions to cations, so they compare only between sites with like neighbours, and to about 0.03 electron. A positive imbalance makes Vzz more positive, but uneven p orbitals, which aren't counted, often outweigh it.", "Where the asymmetry is near 1, Vzz's sign and axis say little.", "The remaining notes are on the crystal's structure and ground state.", "The crystal lies 42 meV per atom above another structure of this formula, one built by analogy with a form of RbMnF₄, in space group Pbcm.", "The electrons with a U may settle in several states, and this is the lowest that a search found in this cell."]}, "run_times": {"this_property": ["r²SCAN+U single point with electric field gradients (24 atoms, 120 k-points, spin-polarised): 90 s on 16 vCPUs (Intel Xeon).", "r²SCAN+U single point (24 atoms, 120 k-points, spin-polarised): 32 s on 16 vCPUs (AMD EPYC).", "Together these used 33 vCPU-minutes."]}}